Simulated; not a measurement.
{"formula": "ZnBeTe2", "space_group": "Pmn2_1", "property": "point defect", "of": {"defect": "Zn on Be's site"}, "method": {"name": "r²SCAN+rVV10 supercell at one k-point, searched from several starting structures in PBEsol, corrected for its size, and set against HSE06's band edges", "program": "VASP 6.6.1, with our DFT code for the band edges and the permittivity, and pydefect 0.10.1 for the correction"}, "notes": ["Charges from +2 to −2 were calculated, in a supercell of 48 atoms whose images lie 9.9 Å apart. There, at one mean-value k-point, away from Γ, VASP relaxed 15 defect structures with PBEsol, and then, with r²SCAN+rVV10, the best at each charge that the defect held. A relaxation stops, often at its first step in the second functional, once it is predicted to gain under 4 meV more in the first or 8 meV in the second, and that gain is counted. One that runs out of steps may have up to 50 meV left. The size correction (after Kumagai and Oba) uses a static permittivity of 9.0 to 9.3 by axis.", "An electron that might trap itself beside it wasn't sought. Only the nearest neighbours are listed, so longer bonds may be left out. HSE06 often makes so wide a gap too narrow, by a few tenths of an eV or, in the widest, by over 2 eV, so levels may lie further from one edge or both than is given, and one just inside the true gap may be missed. The edges' error also passes into the formation energies of charged states, and of those with a shallow or localised carrier.", "The remaining notes are on the crystal's structure and ground state.", "The gap in r²SCAN+rVV10 is typically 20 to 30% too narrow, by our tests.", "With spin–orbit coupling a gap in r²SCAN+rVV10 is usually too narrow, so it needn't be nearer the real one than the gap without."], "values": {"host_band_gap_eV": 2.57, "stable_charges": [0], "transition_levels": [], "formation_energy_with_fermi_level_at_valence_band_top_eV": {"0": -0.01}, "formation_energy_with_fermi_level_in_mid_gap_eV": -0.01, "growth_for_these_energies": {"favours_the_defect": "most", "chemical_potentials_from_elements_at_0_K_eV": {"Zn": -0.15, "Be": 0.0}, "in_equilibrium_with": ["the phases into which the crystal would decompose, in its place", "solid BeTe from the Materials Project", "solid ZnTe from the Materials Project"]}}, "structure": {"cell": {"a": 4.121, "b": 7.19, "c": 6.796}, "sites": [["Zn", "2a", 0, 0.0901, 0], ["Be", "2a", 0, 0.4222, 0.4972], ["Te", "2a", 0, 0.1013, 0.3837], ["Te", "2a", 0, 0.4316, 0.8623]], "relaxed_in": "r²SCAN+rVV10", "starting_structure": "a calculated one from the Alexandria database"}, "ground_state": {"method": "r²SCAN+rVV10", "program": "our DFT code", "energy_above_hull_meV_per_atom": 24, "magnetic_order": "none"}, "notes_on_the_results": {"notes": ["Aligned by the mean electrostatic potential, HSE06's valence-band top lies 0.27 eV below r²SCAN+rVV10's, and its conduction-band bottom 0.21 eV above r²SCAN+rVV10's, whose gap is 2.10 eV with the supercell's settings. These values leave out spin–orbit coupling, which narrows the ground state's gap by 0.25 eV. Unless it is said below, a deep level stays put while those edges move, so its depth changes by that edge's shift.", "The defect is neutral at every Fermi level, with no level in the gap.", "At a charge of 0, it has 4 Te at 2.60 to 2.63 Å, where Be had 4 Te at 2.43 to 2.49 Å.", "These energies put the crystal 24 meV per atom above its competing phases of other formulas, which is within the functional's error, so it is taken as level with them, which narrows the chemical potentials' range or fixes them.", "When neutral it costs about nothing, so it mixes freely with the host."], "on_the_method": {"known_error": "This sort of defect wasn't checked systematically, but donors' levels deeper than 0.1 eV were 0.4 eV from measured ones on average, and anion vacancies' 0.6 eV; formation energies were 0.5 eV off for Schottky and Frenkel pairs, nearly all in halides, and a like calculation of neutral oxygen vacancies was 0.8 eV off."}}, "run_times": {"this_property": ["Our DFT code, r²SCAN single point, 2 runs (8 atoms): 4 s (54 k-points) and 10 s (180 k-points) on 4 vCPUs (AMD EPYC).", "Our DFT code, r²SCAN single point with band energies, 4 runs (8 atoms, 54 k-points): from 6 s (bands at 7 k-points) to 14 s (bands at 78 k-points) on 4 vCPUs (AMD EPYC), summing to 34 s.", "Our DFT code, HSE06 single point with band energies (8 atoms, 54 k-points, bands at 3 k-points): 48 s on 16 vCPUs (AMD EPYC).", "Our DFT code, r²SCAN single point with band energies (8 atoms, 108 k-points, bands at 4 k-points): 16 s on 4 vCPUs (AMD EPYC).", "Our DFT code, r²SCAN DFPT Γ-point phonons, permittivity and Born charges with their ground state (8 atoms, 72 k-points, further k-points of its own for the field's response): 38 s on 16 vCPUs (AMD EPYC).", "pydefect, finite-size charge corrections, 12 runs: 2 to 3 s each on 4 vCPUs (AMD EPYC), summing to 26 s.", "Its runs, timed or not, include those on the perfect crystal, and any on an element, but not those behind its hull of competing phases."]}}